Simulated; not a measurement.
{"formula": "CdTiTeO6", "space_group": "P-31c", "property": "effective masses", "method": {"name": "r²SCAN without spin–orbit coupling or phonons, as the bare bands' conductivity masses, averaged over each edge's carriers at 300 K", "program": "The DFT code and BoltzTraP2 26.3.1", "known_error": "In our tests against HSE06 with spin–orbit coupling, r²SCAN's mean masses were 8% off for the electrons of 12 semiconductors and 13% off for the holes of nine, which were mostly too light."}, "notes": ["A carrier's mass is the harmonic mean over directions.", "The distance to the next band is the least at one k-point, among the states within 0.1 eV of the edge.", "The remaining notes are on the crystal's structure and ground state.", "The gap in r²SCAN is typically 20 to 30% too narrow, by our tests."], "values": {"electron_mass_mₑ": 0.91, "electron_masses_by_direction_mₑ": {"in the ab plane": 0.63, "along c": 7.9}, "electron_density_of_states_mass_mₑ": 1.5, "effective_density_of_conduction_states_at_300_K_per_cm3": 4.5e+19, "conduction_bottom_at": "Γ", "distance_to_the_next_conduction_band_eV": 0.0, "hole_mass_mₑ": 2.1, "hole_masses_by_direction_mₑ": {"in the ab plane": 2.2, "along c": 1.9}, "hole_density_of_states_mass_mₑ": 4.5, "effective_density_of_valence_states_at_300_K_per_cm3": 2.4e+20, "valence_top_at": "M", "distance_to_the_next_valence_band_eV": 0.14}, "structure": {"cell": {"a": 5.162, "c": 9.61}, "sites": [["Cd", "2b", 0, 0, 0], ["Ti", "2c", "1/3", "2/3", 0.25], ["Te", "2d", "2/3", "1/3", 0.25], ["O", "12i", 0.0059, 0.3727, 0.6401]], "relaxed_in": "r²SCAN", "starting_structure": "a calculated one from the Alexandria database"}, "ground_state": {"method": "r²SCAN", "program": "dft", "energy_above_hull_meV_per_atom": 0, "magnetic_order": "none"}, "run_times": {"this_property": ["r²SCAN single point with band energies (18 atoms, 48 k-points, bands at 40 k-points): 15 s on 4 vCPUs (Intel Xeon).", "r²SCAN single point with band energies, 4 runs (18 atoms, 48 k-points): from 12 s (bands at 205 k-points) to 27 s (bands at 320 k-points) on 16 vCPUs, summing to 73 s.", "BoltzTraP2, band interpolation and Boltzmann transport (18 atoms, 7 bands, 281 irreducible k-points): 9 s on 4 vCPUs (Intel Xeon).", "Together these used 21 vCPU-minutes."]}}